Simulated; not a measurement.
{"formula": "ZnMnSi2O6", "space_group": "C2/c", "property": "magnetic ground state among collinear orders", "method": {"name": "r²SCAN+U (U = 1.7 eV on Mn)", "program": "dft", "known_error": "On oxides and halides with a U in our tests, it told rightly whether a magnet has a net moment or is an antiferromagnet in 158 of 184, missed measured ordered moments by 0.3 μB on average, and gave an order to 10 of 11 that really have none. Its competing phases and elements may have used one too. Put on one zero, their energies agreed within 0.13 meV per atom in nine of ten, but about one magnetic run in fifty ended in another state."}, "notes": ["The moments are spins alone, and a site's is that within a sphere whose radius is about 0.4 of its atom's shortest bond.", "A label such as O2 counts that element's sites, in the structure's order.", "In our tests on oxides of divalent Mn or Ni, the gap in r²SCAN with a U was mostly too narrow, by up to 1.8 eV."], "caution": "Some of these results are doubtful; see the notes after them.", "structure": {"cell": {"a": 9.823, "b": 9.398, "c": 5.355, "beta": 110.96}, "sites": [["Zn", "4e", 0, 0.236, 0.25], ["Mn", "4e", 0, 0.8941, 0.25], ["Si", "8f", 0.1958, 0.4172, 0.7186], ["O", "8f", 0.1177, 0.266, 0.6167], ["O", "8f", 0.1265, 0.0867, 0.1627], ["O", "8f", 0.1451, 0.4756, 0.9599]], "relaxed_in": "r²SCAN+U (U = 1.7 eV on Mn)", "starting_structure": "a calculated one from the Materials Project"}, "values": {"magnetic_order": "antiferromagnetic", "kind_of_order_is_decided_in_this_method": true, "net_moment_μB_per_formula_unit": 0.0, "site_moments_μB": {"Mn": [4.23, -4.23], "O2": [0.04, -0.04]}, "list_of_orders": [{"order": "the ground state's order (spins opposed in none of the Mn–Mn pairs at 3.34 Å, all at 5.40 Å and all at 6.80 Å)", "energy_meV_per_magnetic_atom": -1.0}, {"order": "spins opposed in none of the Mn–Mn pairs at 3.34 Å, half at 5.40 Å and half at 6.80 Å", "energy_meV_per_magnetic_atom": -0.5}, {"order": "spins opposed in half of the Mn–Mn pairs at 3.34 Å, all at 5.40 Å and half at 6.80 Å", "energy_meV_per_magnetic_atom": -0.3}, {"order": "spins opposed in half of the Mn–Mn pairs at 3.34 Å, half at 5.40 Å and all at 6.80 Å", "energy_meV_per_magnetic_atom": 0.0}, {"order": "parallel spins", "energy_meV_per_magnetic_atom": 0}, {"order": "spins opposed in all of the Mn–Mn pairs at 3.34 Å, all at 5.40 Å and none at 6.80 Å", "energy_meV_per_magnetic_atom": 0.4}]}, "ground_state": {"method": "r²SCAN+U", "program": "dft", "energy_above_hull_meV_per_atom": 11}, "notes_on_the_results": {"notes": ["By their coarse meshes of k-points, the list's energies can be several meV off.", "Spins are parallel out to 5.35 Å, and opposed in all of the Mn–Mn pairs at 5.40 Å and in all at 6.80 Å. The spins form alternating (100) layers, 4.6 Å apart.", "This is the lowest state found from ten collinear starts. The list's distances and energies, per Mn, are from rougher runs with fewer k-points, on the structure relaxed from parallel spins. With the full k-points, and relaxed only where that promised a gain, this state lies 1.0 meV per Mn below parallel spins. Relaxing this order promised next to no gain, so its structure is the one to which the parallel start relaxed. The list leaves out further states, from +0.2 up."]}}